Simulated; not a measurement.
{"formula": "NaScP2S6", "space_group": "Fdd2", "property": "phonon spectrum", "method": {"name": "harmonic phonons by finite displacements in r²SCAN", "program": "The DFT code for the forces and phonopy 4.13 for the dynamical matrices, with our own scripts for the force constants, their interpolation and the sums", "known_error": "In our tests of r²SCAN on insulators without moments, the highest optical frequency at Γ, without any longitudinal shift, was typically 1.3% from the measured one (91 crystals) and the entropy at 298 K 1.2% (62), with nine in ten within about 6 and 4%, but one soft polar mode was 30% too low. Those tests had phonopy's usual interpolation, and not this one, which hasn't been tested against measurement. It's least sure for the softest sound waves, which it can make too stiff or too soft, and so for the displacements, above all in layers, chains or molecules."}, "notes": ["The force constants are from frozen waves at 5 distinct wavevectors, on a superlattice that is at least 13 Å across.", "The LO–TO splitting is from Born charges and ε∞ found by perturbation theory with r²SCAN.", "The sums over the modes are given whether or not the crystal survives to each temperature, and leave out anharmonicity and thermal expansion.", "An instability between the calculated wavevectors could be missed, as could a weak one to a uniform strain.", "The Debye temperature is that of a Debye spectrum with the same mean frequency, and can lie far from the usual one, which rests on the sound waves.", "Wavevectors q are in the reciprocal axes of the conventional cell. After ≡ comes the shortest equivalent one.", "The remaining notes are on the crystal's structure and ground state.", "The gap in r²SCAN is typically 20 to 30% too narrow, by our tests."], "structure": {"cell": {"a": 8.277, "b": 11.262, "c": 21.775}, "sites": [["Na", "8a", 0, 0, 0], ["Sc", "8a", 0, 0, 0.3351], ["P", "16b", 0.1093, 0.4421, 0.6731], ["S", "16b", -0.0024, 0.2712, 0.8489], ["S", "16b", 0.0259, 0.2356, 0.5026], ["S", "16b", 0.0258, 0.2733, 0.667]], "relaxed_in": "r²SCAN", "starting_structure": "a calculated one from the Open Quantum Materials Database"}, "values": {"has_imaginary_modes": false, "highest_frequency_cm-1": 615, "optical_frequencies_at_gamma_cm-1": [51, 56, 69, 73, 96, 97, 100, 104, 108, 112, 119, 122, 127, 133, 146, 146, 151, 158, 162, 172, 173, 178, 186, 188, 189, 198, 217, 219, 227, 231, 235, 253, 261, 266, 278, 278, 290, 292, 296, 303, 318, 319, 329, 383, 386, 446, 448, 553, 560, 573, 578, 580, 588, 592, 598, 599, 615], "frequencies_at_zone_boundary_cm-1": {"q = (0, 0, 1)": [26, 26, 46, 46, 64, 64, 76, 76, 101, 101, 103, 103, 119, 119, 122, 122, 141, 141, 148, 148, 161, 161, 174, 174, 179, 179, 189, 189, 210, 210, 222, 222, 241, 241, 249, 249, 275, 275, 291, 291, 292, 292, 320, 320, 329, 329, 386, 386, 447, 447, 559, 559, 576, 576, 588, 588, 598, 598, 614, 614], "q = (1/2, 1/2, 1/2)": [32, 34, 58, 61, 63, 68, 78, 88, 92, 101, 106, 108, 109, 118, 122, 128, 133, 139, 147, 149, 153, 157, 165, 172, 180, 184, 189, 200, 209, 213, 222, 227, 232, 240, 245, 257, 268, 273, 283, 286, 293, 306, 312, 318, 330, 332, 384, 386, 448, 452, 555, 558, 577, 582, 588, 589, 594, 598, 603, 608], "q = (1, 0, 0) ≡ (0, 1, 1)": [40, 40, 61, 61, 68, 68, 82, 82, 106, 106, 111, 111, 113, 113, 119, 119, 128, 128, 148, 148, 156, 156, 163, 163, 180, 180, 200, 200, 212, 212, 222, 222, 236, 236, 251, 251, 271, 271, 275, 275, 308, 308, 318, 318, 332, 332, 386, 386, 450, 450, 557, 557, 575, 575, 592, 592, 601, 601, 605, 605], "q = (0, 1, 0)": [42, 42, 69, 69, 73, 73, 85, 85, 100, 100, 102, 102, 108, 108, 121, 121, 137, 137, 139, 139, 151, 151, 171, 171, 182, 182, 198, 198, 214, 214, 224, 224, 239, 239, 250, 250, 269, 269, 277, 277, 306, 306, 321, 321, 325, 325, 386, 386, 450, 450, 557, 557, 579, 579, 592, 592, 599, 599, 605, 605]}, "dispersion_cm-1": {"(ζ, 0, 0)": {"ζ = 0": [0, 0, 0, 51, 56, 70, 73, 95, 97, 100, 104, 108, 112, 120, 122, 127, 138, 146, 146, 156, 158, 162, 172, 173, 178, 187, 188, 189, 197, 217, 219, 227, 231, 235, 255, 261, 269, 278, 279, 292, 296, 299, 303, 319, 329, 337, 383, 386, 448, 451, 553, 560, 573, 579, 580, 588, 592, 599, 602, 615], "ζ = 1/2*": [33, 35, 44, 66, 66, 73, 79, 89, 96, 100, 100, 101, 117, 117, 119, 128, 130, 140, 147, 152, 156, 157, 167, 171, 178, 184, 196, 198, 206, 209, 221, 226, 233, 239, 251, 260, 265, 267, 282, 285, 303, 304, 311, 316, 330, 331, 384, 385, 450, 450, 554, 558, 576, 577, 586, 592, 593, 601, 603, 606], "ζ = 1": [40, 40, 61, 61, 68, 68, 82, 82, 106, 106, 111, 111, 113, 113, 119, 119, 128, 128, 148, 148, 156, 156, 163, 163, 180, 180, 200, 200, 212, 212, 222, 222, 236, 236, 251, 251, 271, 271, 275, 275, 308, 308, 318, 318, 332, 332, 386, 386, 450, 450, 557, 557, 575, 575, 592, 592, 601, 601, 605, 605]}, "(0, ζ, 0)": {"ζ = 0": [0, 0, 0, 51, 56, 69, 74, 95, 97, 100, 104, 108, 112, 119, 122, 127, 133, 146, 148, 151, 158, 169, 172, 177, 178, 186, 188, 189, 197, 217, 219, 229, 231, 236, 253, 261, 266, 278, 289, 290, 292, 303, 318, 319, 324, 329, 383, 386, 446, 451, 553, 560, 578, 580, 581, 588, 592, 598, 607, 615], "ζ = 1/2*": [29, 38, 49, 63, 73, 73, 78, 85, 86, 97, 101, 104, 109, 115, 125, 127, 135, 142, 143, 146, 157, 159, 171, 173, 178, 186, 194, 196, 200, 217, 225, 226, 236, 239, 242, 259, 270, 274, 280, 288, 302, 306, 319, 320, 323, 326, 384, 386, 447, 451, 554, 559, 578, 580, 584, 592, 594, 599, 606, 610], "ζ = 1": [42, 42, 69, 69, 73, 73, 85, 85, 100, 100, 102, 102, 108, 108, 121, 121, 137, 137, 139, 139, 151, 151, 171, 171, 182, 182, 198, 198, 214, 214, 224, 224, 239, 239, 250, 250, 269, 269, 277, 277, 306, 306, 321, 321, 325, 325, 386, 386, 450, 450, 557, 557, 579, 579, 592, 592, 599, 599, 605, 605]}, "(0, 0, ζ)": {"ζ = 0": [0, 0, 0, 51, 56, 69, 73, 96, 97, 100, 104, 108, 112, 119, 122, 129, 133, 146, 148, 151, 158, 162, 172, 173, 180, 186, 189, 191, 197, 217, 219, 227, 235, 241, 253, 261, 266, 278, 279, 290, 296, 303, 318, 319, 327, 329, 386, 387, 446, 448, 558, 560, 573, 578, 585, 592, 598, 599, 613, 615], "ζ = 1/2*": [13, 19, 41, 51, 53, 65, 68, 94, 97, 102, 106, 111, 112, 116, 121, 127, 136, 145, 147, 153, 154, 163, 171, 176, 180, 182, 188, 190, 202, 215, 219, 225, 237, 243, 248, 257, 270, 278, 282, 291, 295, 299, 319, 320, 328, 329, 386, 387, 447, 448, 558, 559, 574, 578, 586, 591, 598, 599, 613, 615], "ζ = 1": [26, 26, 46, 46, 64, 64, 76, 76, 101, 101, 103, 103, 119, 119, 122, 122, 141, 141, 148, 148, 161, 161, 174, 174, 179, 179, 189, 189, 210, 210, 222, 222, 241, 241, 249, 249, 275, 275, 291, 291, 292, 292, 320, 320, 329, 329, 386, 386, 447, 447, 559, 559, 576, 576, 588, 588, 598, 598, 614, 614]}}, "density_of_states": {"bin_width_cm-1": 40, "percent_of_modes": [3, 9, 12, 13, 10, 9, 8, 9, 4, 3, 0, 3, 0, 3, 10, 3]}, "mean_frequency_cm-1": 262, "mean_frequency_by_element_cm-1": {"Na": 128, "Sc": 215, "P": 413, "S": 241}, "debye_temperature_of_the_mean_frequency_K": 502, "widest_gap_cm-1": 101, "branch_groups": [{"branches": 46, "range_cm-1": [0, 337], "kinetic_energy_percent": {"S": 64, "Na": 13, "Sc": 13, "P": 10}}, {"branches": 2, "range_cm-1": [383, 387], "kinetic_energy_percent": {"S": 81, "P": 18}}, {"branches": 2, "range_cm-1": [446, 452], "kinetic_energy_percent": {"S": 75, "P": 24}}, {"branches": 2, "range_cm-1": [553, 560], "kinetic_energy_percent": {"P": 73, "S": 26}}, {"branches": 8, "range_cm-1": [573, 615], "kinetic_energy_percent": {"P": 63, "S": 37}}], "zero_point_energy_meV_per_atom": 48.7, "vibrational_free_energy_meV_per_atom": {"50 K": 48, "100 K": 45, "200 K": 30, "298 K": 6, "600 K": -107, "1000 K": -313}, "vibrational_entropy_J_per_K_mol_atoms": {"50 K": 3.1, "100 K": 8.9, "200 K": 19.4, "298 K": 27.3, "600 K": 43.2, "1000 K": 55.6}, "isochoric_heat_capacity_J_per_K_mol_atoms": {"50 K": 5.4, "100 K": 11.7, "200 K": 18.3, "298 K": 21.2, "600 K": 23.8, "1000 K": 24.5}, "isochoric_specific_heat_at_298_K_J_per_g_K": 0.658, "mean_on_site_force_constant_N_per_m": {"Na": 25, "Sc": 150, "P": 387, "S": 154}, "rms_displacement_along_one_axis_at_298_K_Å": {"Na": 0.181, "Sc": 0.126, "P": 0.12, "S": 0.141}, "rms_displacement_along_one_axis_at_0_K_Å": {"Na": 0.081, "Sc": 0.051, "P": 0.05, "S": 0.06}, "rms_displacement_by_axis_at_298_K_Å": {"Na": {"a": 0.185, "b": 0.192, "c": 0.165}, "Sc": {"a": 0.144, "b": 0.124, "c": 0.107}, "P": {"a": 0.132, "b": 0.117, "c": 0.109}, "S": {"a": 0.15, "b": 0.138, "c": 0.132}}}, "ground_state": {"method": "r²SCAN", "program": "dft", "energy_above_hull_meV_per_atom": 0, "magnetic_order": "none"}, "notes_on_the_results": {"notes": ["For the interpolation, each force constant, apart from the dipoles' part, which is summed by Ewald's method, is shared among its pair's periodic images, with weights that fall as the seventh power of their distance, and the shares are then adjusted to meet Born and Huang's conditions of rotational invariance and zero stress. That leaves the modes at the superlattice's own wavevectors as they were calculated.", "The optical frequencies at Γ are without the shift of the longitudinal modes, which takes none above the highest.", "The zone's boundary is listed only where a wave doubles the cell. The softest mode there has 63% of its kinetic energy on S, 17% on P and 11% on Sc.", "The dispersion's lines are in the reciprocal axes of the conventional cell, and run from Γ up to the wave that doubles the primitive cell. A point with * is interpolated, which is least sure for the lowest branches, and can make a real mode imaginary, or an imaginary one real. At ζ = 0 the longitudinal modes have their shift for that direction."]}, "run_times": {"this_property": ["r²SCAN single point (20 atoms, 4×4×4 k-mesh): 32 s on 4 vCPUs (AMD EPYC).", "r²SCAN single point, 138 runs: from 10 s (20 atoms, 4×4×4 k-mesh) to 40 s (40 atoms, 32 k-points) on 16 vCPUs, summing to 61 min.", "r²SCAN DFPT permittivity and Born charges with their ground state (20 atoms, 24 k-points, further k-points of its own for the field's response): 21 s on 16 vCPUs (AMD EPYC).", "phonopy, phonon spectrum and thermal properties from given force constants (20 atoms): 6 s on 4 vCPUs (AMD EPYC).", "phonopy, phonon spectrum and thermal properties from given force constants (20 atoms): 42 s on 1 vCPU (Intel Xeon).", "phonopy, phonon density of states from given force constants (20 atoms): 13 s on 1 vCPU (Intel Xeon).", "phonopy, phonon dispersion from given force constants (20 atoms): 1 s on 1 vCPU (Intel Xeon).", "Together these used 16 vCPU-hours."]}}